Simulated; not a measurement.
{"formula": "Mg2IrGa3", "space_group": "P6_3/mmc", "property": "orbital make-up of the electronic states", "method": {"name": "r²SCAN, with Löwdin's projections of the states", "program": "our DFT code", "known_error": "In our tests on 61 crystals, our DFT code and VASP agreed within 0.05 eV on a centre and 1 point on a share nine times in ten, but another choice of orbitals often changes a share by 10 to 60% of itself, and typically moves a centre by 0.1 eV, or by 0.3 for an early metal's d and 0.7 for a metal's p."}, "notes": ["Our DFT code projects the states on free atoms' orbitals, made orthogonal by Löwdin's method, and our own script averages over energy, so counts and shares are approximate.", "A shell's centre is the mean energy of the middle 80% of its filled states, over all its element's atoms, and its marks are the means around their 10% and 90% points. Its count includes its share of the bonds, so a formally empty shell has one too.", "Energies are from the Fermi level, and states are counted down to −12 eV, or −17 for Ga 4s and Ga 4p. A shell may have gaps between its marks, so its centre is a mean and needn't be a level. Weight in a distant band can pull a mark far out, and the centre too.", "Densities of states are of both spins, and are converged to about 5%, except beside narrow peaks and in dips. Those at the Fermi level are averaged over about 0.1 eV, so beside a steep edge they take in its tail.", "The rest of the states lies in shells that aren't named, such as most elements' outer s, or in no orbital, as between the atoms. Most metals' empty p shells aren't projected on, so their neighbours' counts and shares take in part of that weight.", "These states are calculated without spin–orbit coupling, which would split Ir 5d."], "values": {"filled_shells": {"Ir 5d": {"electrons_per_atom": 8.3, "centre_eV": -2.86, "lower_mark_eV": -4.8, "upper_mark_eV": -1.3}, "Ga 4s": {"electrons_per_atom": 1.1, "centre_eV": -7.08, "lower_mark_eV": -10.7, "upper_mark_eV": -2.1}, "Ga 4p": {"electrons_per_atom": 2.7, "centre_eV": -4.0, "lower_mark_eV": -8.6, "upper_mark_eV": -0.6}}, "states_at_the_fermi_level_per_eV_per_atom": 0.34, "mean_states_per_eV_per_atom_in_ranges_from_the_fermi_level": {"−1.5 to 0 eV": 0.36, "−0.3 to 0 eV": 0.4, "0 to 0.3 eV": 0.28, "0 to 1.5 eV": 0.21}, "shares_at_the_fermi_level_percent": {"Ga 4p": 54, "Ir 5d": 24, "Ga 4s": 8, "the rest": 14}, "states_at_the_fermi_level_per_eV_per_atom_of_its_element": {"Ir 5d": 0.48, "Ga 4s": 0.055, "Ga 4p": 0.37}}, "structure": {"cell": {"a": 5.157, "c": 8.516}, "sites": [["Mg", "4f", "1/3", "2/3", 0.0536], ["Ir", "2a", 0, 0, 0], ["Ga", "6h", 0.833, 0.666, 0.25]], "relaxed_in": "r²SCAN", "starting_structure": "a calculated one from the Alexandria database"}, "ground_state": {"method": "r²SCAN", "program": "our DFT code", "energy_above_hull_meV_per_atom": 13, "magnetic_order": "none"}, "notes_on_the_results": {"notes": ["Within 1.5 eV of the Fermi level the density of states, per eV and atom and averaged over about 0.1 eV, is highest (0.58) at the lower end of that range. Within 1.5 eV of the Fermi level it is lowest (0.13) at −0.90 eV."]}, "run_times": {"this_property": ["Our DFT code, r²SCAN single point with density of states (12 atoms, 256 k-points, 1,800-point k-mesh for the density of states): 16 s on 16 vCPUs (AMD EPYC)."]}}